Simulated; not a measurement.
{"formula": "Ca2Sb2O7", "space_group": "Imma", "property": "point defect", "of": {"defect": "interstitial H"}, "method": {"name": "HSE06 supercell at one k-point, with the atoms held where r²SCAN left them after a search in PBEsol, and corrected for its size", "program": "VASP 6.6.1, with our DFT code for the band gap and the permittivities, and pydefect 0.10.1 for the correction", "known_error": "This sort of defect wasn't checked systematically, but donors' levels deeper than 0.1 eV were 0.3 eV from measured ones on average, and anion vacancies' 0.5 eV."}, "notes": ["Charges from +1 to −1 were calculated, in a supercell of 88 atoms whose images lie 10.5 Å apart. There, at one mean-value k-point, away from Γ, VASP relaxed eleven defect structures with PBEsol, and then, with r²SCAN, the best at each charge that the defect held. A relaxation stops, often at its first step in the second functional, once it is predicted to gain under 4 meV more in the first or 8 meV in the second, and that gain is counted. One that runs out of steps may have up to 50 meV left. The size correction (after Kumagai and Oba) uses a static permittivity of 12 to 21 by axis.", "Only its likeliest places were calculated, so a lower one may have been missed. Only the nearest neighbours are listed, so longer bonds may be left out.", "The remaining notes are on the crystal's structure and ground state.", "The gap in r²SCAN is typically 20 to 30% too narrow, by our tests."], "caution": "Some of these results are doubtful; see the notes after them.", "structure": {"cell": {"a": 7.314, "b": 10.228, "c": 7.479}, "sites": [["Ca", "4a", 0, 0, 0], ["Ca", "4c", 0.25, 0.25, 0.25], ["Sb", "4b", 0, 0, 0.5], ["Sb", "4d", 0.25, 0.25, 0.75], ["O", "4e", 0, 0.25, 0.8472], ["O", "8h", 0, 0.0938, 0.2713], ["O", "16j", 0.2086, 0.1182, 0.5634]], "relaxed_in": "r²SCAN", "starting_structure": "a calculated one from the Materials Project"}, "values": {"host_band_gap_eV": 3.78, "stable_charges": [1, 0], "further_charges_may_be_stable": true, "transition_levels": [{"charges": "+1/0", "above_valence_band_eV": 3.76, "below_conduction_band_eV": 0.02, "kind": "shallow donor"}]}, "ground_state": {"method": "r²SCAN", "program": "our DFT code", "energy_above_hull_meV_per_atom": 0, "magnetic_order": "none"}, "notes_on_the_results": {"notes": ["VASP then ran HSE06 on two of the defect's structures and on the perfect cell, with the atoms held. Those are the states that were stable in r²SCAN or might become so, and the hybrid hasn't tested any other charge. The valence-band top is the perfect cell's highest level, moved by r²SCAN's step from its k-point to the true top, and the gap of 3.8 eV is HSE06's by our DFT code. These values leave out spin–orbit coupling, which hardly changes the ground state's gap.", "As the Fermi level rises through the gap, the defect's charge goes from +1 to 0. (+1/0) is shallow: no deeper state of its electron was found, and a hydrogen-like model with a calculated band mass of 0.35 free-electron masses binds it by roughly 0.018 eV. No negative state was found to be stable in the gap (but no starting structure put a second electron into the first one's distortion).", "Counting from the valence-band top, the study from r²SCAN's energies, in the same gap, has (+1/0) at 3.71 eV. That study's energy at a charge of 0 isn't plain r²SCAN's, whose self-interaction tends to spread a carrier. The trapped electron's energy is taken from its orbital, as calculated in the same structure without that carrier. Not all of that study's levels are settled.", "At a charge of +1, it has 1 O at 1.01 Å.", "A shallow level's depth isn't the hybrid's own, since the model takes its mass and permittivity from the study in r²SCAN. HSE06 often makes so wide a gap too narrow, by a few tenths of an eV or, in the widest, by over 2 eV, so levels may lie further from one edge or both than is given, and one just inside the true gap may be missed.", "The remaining notes are on the crystal's structure and ground state.", "Only estimates put some other structures of this formula higher, so one may still be lower. They rest partly on a stored DFT result in our DFT code's r²SCAN+rVV10, shifted by a fit to the scale of our DFT code's r²SCAN, and partly on structures that a learned potential relaxed, and DFT didn't."]}, "run_times": {"this_property": ["Our DFT code, r²SCAN single point (22 atoms, 45 k-points): 6 s on 4 vCPUs (Intel Xeon 6975P-C).", "Our DFT code, HSE06 single point with band energies (22 atoms, 45 k-points, bands at 2 k-points): 1.9 min on 16 vCPUs (AMD EPYC).", "Our DFT code, r²SCAN single point with band energies (22 atoms, 4×4×4 k-mesh, bands at 4 k-points): 14 s on 4 vCPUs (Intel Xeon 6975P-C).", "Our DFT code, r²SCAN DFPT Γ-point phonons, permittivity and Born charges with their ground state (22 atoms, 45 k-points, further k-points of its own for the field's response): 55 s on 16 vCPUs (AMD EPYC).", "pydefect, finite-size charge corrections, 16 runs: 2 to 4 s each on 4 vCPUs (AMD EPYC), summing to 39 s.", "Its runs, timed or not, include those on the perfect crystal, and the semilocal search for the defect's structures."]}}